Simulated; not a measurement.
{"property": "hyperfine couplings of a paramagnetic defect, as ESR and ENDOR would see them", "host": "silicon", "formula": "Si", "defect": "Sb on a site of Si next to a vacancy of Si", "symbol": "Sb_Si–v_Si", "charge": -2, "spin_S": "1/2", "method": "Every coupling is calculated by DFT, and not measured, in the plane-wave PAW program VASP 6.6.1 (a patched build), with the tensors as in Szász, Hornos, Marsman and Gali (Phys. Rev. B 88, 075202). Each is under its method's name: the screened hybrid HSE06; DD-PBE0, an unscreened hybrid with a share of 1/ε∞ = 0.089 of exact exchange (with ε∞ from HSE06 in our DFT code); the meta-GGA r²SCAN; or the GGA PBEsol. With less exact exchange a trapped carrier tends to spread further. The cell has 216 sites, on r²SCAN's lattice from our DFT code, with the Γ point alone, a cutoff of 400 eV and the PAW files Sb_d_GW and Si_GW. The starting structure and the spin came from an earlier search over sites, shapes and spins, in r²SCAN and HSE06 in our DFT code. HSE06 relaxed it at that spin, aiming at forces under 0.05 eV/Å. Each method was then made self-consistent at that one structure and spin, from HSE06's orbitals. To show the one k-point's error, which is probably smaller in the hybrids, PBEsol was also run on a 2×2×2 Monkhorst–Pack mesh. It leaves out the frozen core's polarisation at Sb and Si. The calculation is scalar-relativistic, with no spin–orbit coupling, and so has no g shift and no orbital term. It has no vibrations either. Nuclear spins, moments and abundances are from EasySpin's table, after Stone (IAEA INDC(NDS)-0658 and 0650).", "lab_check": "For nuclei other than transition-metal guests' own, the method passed its check against 73 measured couplings of 45 centres: HSE06's median error in a coupling's size was 7%, with 65 within 30%. DD-PBE0's was 7%, r²SCAN's 10% and PBEsol's 19%. HSE06's median error in 16 measured quadrupole couplings' sizes was 8%, and 58 of 71 centres had the point group of their source's model. Signs weren't checked, and many of the measured values were read from abstracts or from others' tables. Another 8 measured centres have no finished calculation.", "known_error": "In tests in HSE06 on a few centres, the largest coupling of the atom with the most spin changed by up to 7% in a cell twice as large (5 centres, in SiC, AlN, Si₃N₄ and HfO₂), by up to 3% with a higher cutoff and finer grids (9 centres), and by under 1% when relaxed further (10). In the first two of those tests, weaker couplings changed by up to 11% and 6%. All of those were at the Γ point. For five more centres in smaller cells of InGaZnO₄, In₂O₃ and ZnO, three of them at a mean-value point, the higher cutoff and finer grids changed none by over 4%. In narrower gaps the spin reaches further, and the errors are larger: for Se⁺ in Si, in PBEsol, 512 sites on a mesh changed the nearest Si's coupling by about 20%, and a weaker one by over a factor of two. Each PAW file was tested on a few small radicals or free ions, against all-electron X2C in PySCF in the same functional, with the coupling's operator by our own code. Each isotope below has VASP's error in a for the worst test with s-like spin, and for the worst with pure p or d spin, whose a comes from polarisation alone, where there was such a test. Those errors are percentages of the all-electron HSE06 value, and a positive one lies on the side away from zero. With p or d spin, much of r²SCAN's and PBEsol's difference from HSE06 in a is this error in the core's treatment, so b and the atoms' spins compare the functionals more fairly. The field gradients weren't tested in that way. Quadrupole couplings of B, Zn, Ga, Ge and In may be somewhat off. Searching 61 defects again, with three times the random moves, found a lower state at 7 of their 183 stable charges (4%).", "definitions": "Couplings are for H = S·A·I, with the state's whole spin S, and include the sign of the isotope's magnetic moment. The isotropic part a is the contact term. The axial part b is half of the dipolar principal value of largest size, so an axial tensor has a + 2b along its axis and a − b across it. At g = 2, 28.0 MHz splits a line by 1 mT. Vzz is the electric field gradient's principal value of largest size, and η is |Vxx − Vyy|/|Vzz|. In the methods other than HSE06, b and Vzz are from the principal values whose axes lie nearest to HSE06's. An atom's spin is the net spin, in electrons, of all the space that is nearer to it than to any other atom, so a vacancy's is shared among its neighbours. The parts by angular momentum are those within its PAW sphere, which misses much of a diffuse orbital and can take in some of a neighbour's. Places are in Å from the defect's middle. They and the axes are in the Cartesian frame of the primitive cell below. A small v is a vacancy.", "notes": ["In HSE06 12% of the net spin lies on the half of the cell's atoms that are furthest from the defect and from its main spins, so its couplings probably depend on the cell's size.", "In PBEsol on the mesh a level is partly filled, or a filled one lies above an empty one, so there the state isn't a gapped ground state at this spin.", "In PBEsol the largest coupling of the atom with the most spin differs between the one k-point and the mesh by 37% of the larger, so the other methods' values may be rough too."], "structure_in_HSE06": {"in_words": "One Sb lies between the sites, with 6 Si at 2.82 to 2.83 Å. A 4-fold site of Si is empty, 1.18 Å from the Sb. A 4-fold site of Si is empty, 1.18 Å from the Sb. The two empty sites are 2.36 Å apart.", "atoms_as_element_x_y_z_spin": ["Sb 0.00 0.00 0.00 0.07", "Si -1.93 0.72 1.93 0.07", "Si 0.72 -1.93 1.93 0.07", "Si 1.93 1.93 0.73 0.07", "Si 1.93 -0.73 -1.93 0.07", "Si -1.93 -1.93 -0.73 0.07", "Si -0.73 1.93 -1.93 0.07"]}, "spin_on_all_atoms_by_element": {"HSE06": {"Sb": 0.07, "Si": 0.93}, "DD-PBE0": {"Sb": 0.07, "Si": 0.93}, "r²SCAN": {"Sb": 0.06, "Si": 0.94}, "PBEsol": {"Sb": 0.06, "Si": 0.94}, "PBEsol on the mesh": {"Sb": 0.06, "Si": 0.94}}, "isotopes": {"¹²¹Sb": {"I": "5/2", "γ/2π_MHz/T": 10.255, "Q_barn": -0.543, "natural_abundance_percent": 57.21, "tests_on_radicals": {"with s-like spin": {"all_electron_a_in_HSE06_MHz": 2781, "VASP's_error_percent": {"HSE06": 3, "r²SCAN": -2, "PBEsol": 7}}, "with pure p spin": {"all_electron_a_in_HSE06_MHz": -213, "VASP's_error_percent": {"HSE06": 0, "r²SCAN": 128, "PBEsol": -37}}, "VASP's_error_in_b_in_HSE06_percent": 0}}, "²⁹Si": {"I": "1/2", "γ/2π_MHz/T": -8.465, "natural_abundance_percent": 4.6832, "tests_on_radicals": {"with s-like spin": {"all_electron_a_in_HSE06_MHz": -416, "VASP's_error_percent": {"HSE06": 1, "r²SCAN": -5, "PBEsol": 2}}, "with pure p spin": {"all_electron_a_in_HSE06_MHz": -145, "VASP's_error_percent": {"HSE06": 3, "r²SCAN": -15, "PBEsol": 8}}, "VASP's_error_in_b_in_HSE06_percent": -1}}}, "about_the_shells": "No symmetry was imposed on the runs. The approximate point group has those of the crystal's operations that keep the nearby atoms within 0.07 Å (0.2 Å in a flexible network, if its bonds match), and the main spins and their couplings within 15%, in HSE06 or on a mesh if one was run. Spins and tensors are averaged over it, since the supercell and its k-point often have less symmetry than the defect. Where they split like nuclei by more than that, the group found is too low. A shell is the nuclei of one element that lie about as far from the defect's middle and whose principal values match within about 5% of the largest, by symmetry or by chance. Its values are their mean, and its place, neighbours and axis are those of one of them. Only the defect's own atoms, those with the most spin and the most strongly coupled are given, and none that lies nearly as close to the defect's image in the next cell. The values are for one frozen structure, whose spin can be gathered on fewer atoms than ESR finds. A real centre that hops or tunnels between like distortions shows their average, and one on another of the host's sites may differ.", "approximate_point_group": "D3d", "shells": [{"nucleus": "¹²¹Sb", "count": 1, "role": "the defect's own", "place_Å": "0.00 0.00 0.00", "from_the_nearest_atom_with_the_most_spin_Å": 2.82, "neighbours": "6 Si at 2.82 to 2.83 Å", "spin_on_each_atom": {"HSE06": 0.071, "DD-PBE0": 0.067, "r²SCAN": 0.061, "PBEsol": 0.059, "PBEsol on the mesh": 0.064}, "spin_in_its_sphere_in_HSE06": {"s": 0.118, "p": -0.017}, "isotropic_a_MHz": {"HSE06": 5373, "DD-PBE0": 4605, "r²SCAN": 4831, "PBEsol": 3492, "PBEsol on the mesh": 3521}, "axial_b_MHz": {"HSE06": -7.88, "DD-PBE0": -4.56, "r²SCAN": -8.01, "PBEsol": -1.68, "PBEsol on the mesh": -2.46}, "principal_values_in_HSE06_MHz": [5381, 5381, 5357], "quadrupole_coupling_eQVzz/h_MHz": {"HSE06": -150, "DD-PBE0": -151, "r²SCAN": -156, "PBEsol": -152, "PBEsol on the mesh": -129}, "η_in_HSE06": 0.0}, {"nucleus": "²⁹Si", "count": 6, "role": "the one with the most spin in HSE06", "caution": "Some of these results are doubtful; see the notes after them.", "place_Å": "1.93 -0.73 -1.93", "neighbours": "3 Si at 2.34 to 2.39 Å and 1 Sb at 2.82 Å", "spin_on_each_atom": {"HSE06": 0.075, "DD-PBE0": 0.067, "r²SCAN": 0.068, "PBEsol": 0.052, "PBEsol on the mesh": 0.066}, "spin_in_its_sphere_in_HSE06": {"s": 0.006, "p": 0.021, "d": 0.001}, "isotropic_a_MHz": {"HSE06": -49.1, "DD-PBE0": -39.2, "r²SCAN": -43.0, "PBEsol": -26.7, "PBEsol on the mesh": -46.2}, "axial_b_MHz": {"HSE06": -6.57, "DD-PBE0": -5.92, "r²SCAN": -6.15, "PBEsol": -4.73, "PBEsol on the mesh": -5.82}, "principal_values_in_HSE06_MHz": [-62.3, -43.2, -41.9], "axis_of_b_in_HSE06": "0.61 -0.50 -0.61", "notes_on_the_results": {"caution": ["Between the one k-point and the mesh, PBEsol differs by over a third in this shell's largest hyperfine coupling, so every method is rough there."]}}, {"nucleus": "²⁹Si", "count": 6, "caution": "Some of these results are doubtful; see the notes after them.", "place_Å": "-0.63 -3.32 3.32", "from_the_nearest_atom_with_the_most_spin_Å": 2.39, "neighbours": "4 Si at 2.36 to 2.39 Å", "spin_on_each_atom": {"HSE06": 0.024, "DD-PBE0": 0.022, "r²SCAN": 0.021, "PBEsol": 0.018, "PBEsol on the mesh": 0.022}, "spin_in_its_sphere_in_HSE06": {"s": 0.002, "p": 0.007, "d": 0.001}, "isotropic_a_MHz": {"HSE06": -13.2, "DD-PBE0": -9.71, "r²SCAN": -11.0, "PBEsol": -5.32, "PBEsol on the mesh": -12.4}, "axial_b_MHz": {"HSE06": -2.65, "DD-PBE0": -2.47, "r²SCAN": -2.41, "PBEsol": -2.1, "PBEsol on the mesh": -2.24}, "principal_values_in_HSE06_MHz": [-18.5, -10.7, -10.3], "axis_of_b_in_HSE06": "0.63 0.55 -0.55", "notes_on_the_results": {"caution": ["Between the one k-point and the mesh, PBEsol differs by over a third in this shell's largest hyperfine coupling, so every method is rough there."]}}, {"nucleus": "²⁹Si", "count": 6, "caution": "Some of these results are doubtful; see the notes after them.", "place_Å": "-4.72 -4.72 -0.68", "from_the_nearest_atom_with_the_most_spin_Å": 3.95, "neighbours": "4 Si at 2.36 to 2.38 Å", "spin_on_each_atom": {"HSE06": 0.011, "DD-PBE0": 0.01, "r²SCAN": 0.01, "PBEsol": 0.009, "PBEsol on the mesh": 0.011}, "spin_in_its_sphere_in_HSE06": {"s": 0.001, "p": 0.003, "d": 0.001}, "isotropic_a_MHz": {"HSE06": -8.18, "DD-PBE0": -5.92, "r²SCAN": -6.89, "PBEsol": -2.62, "PBEsol on the mesh": -8.31}, "axial_b_MHz": {"HSE06": -1.28, "DD-PBE0": -1.13, "r²SCAN": -1.13, "PBEsol": -0.84, "PBEsol on the mesh": -1.06}, "principal_values_in_HSE06_MHz": [-10.7, -7.15, -6.65], "axis_of_b_in_HSE06": "0.57 0.57 0.59", "notes_on_the_results": {"caution": ["Between the one k-point and the mesh, PBEsol differs by over a third in this shell's largest hyperfine coupling, so every method is rough there."]}}, {"nucleus": "²⁹Si", "count": 6, "place_Å": "6.10 6.10 -0.67", "from_the_nearest_atom_with_the_most_spin_Å": 6.06, "neighbours": "4 Si at 2.36 to 2.37 Å", "spin_on_each_atom": {"HSE06": 0.007, "DD-PBE0": 0.007, "r²SCAN": 0.007, "PBEsol": 0.007, "PBEsol on the mesh": 0.007}, "spin_in_its_sphere_in_HSE06": {"s": 0.001, "p": 0.003}, "isotropic_a_MHz": {"HSE06": -7.69, "DD-PBE0": -8.12, "r²SCAN": -9.89, "PBEsol": -9.72, "PBEsol on the mesh": -7.77}, "axial_b_MHz": {"HSE06": -0.87, "DD-PBE0": -0.9, "r²SCAN": -0.92, "PBEsol": -0.87, "PBEsol on the mesh": -0.7}, "principal_values_in_HSE06_MHz": [-9.42, -6.83, -6.81], "axis_of_b_in_HSE06": "0.69 0.69 -0.22"}, {"nucleus": "²⁹Si", "count": 12, "caution": "Some of these results are doubtful; see the notes after them.", "place_Å": "2.04 4.78 3.42", "from_the_nearest_atom_with_the_most_spin_Å": 3.92, "neighbours": "4 Si at 2.35 to 2.36 Å", "spin_on_each_atom": {"HSE06": 0.005, "DD-PBE0": 0.005, "r²SCAN": 0.005, "PBEsol": 0.006, "PBEsol on the mesh": 0.005}, "spin_in_its_sphere_in_HSE06": {"s": 0.001, "p": 0.001}, "isotropic_a_MHz": {"HSE06": -6.82, "DD-PBE0": -7.43, "r²SCAN": -7.9, "PBEsol": -8.46, "PBEsol on the mesh": -4.05}, "axial_b_MHz": {"HSE06": -0.42, "DD-PBE0": -0.43, "r²SCAN": -0.44, "PBEsol": -0.43, "PBEsol on the mesh": -0.53}, "principal_values_in_HSE06_MHz": [-7.67, -6.48, -6.32], "axis_of_b_in_HSE06": "0.84 0.37 0.40", "notes_on_the_results": {"caution": ["Between the one k-point and the mesh, PBEsol differs by over a third in this shell's largest hyperfine coupling, so every method is rough there."]}}, {"nucleus": "²⁹Si", "count": 12, "place_Å": "-0.70 -3.41 -2.06", "from_the_nearest_atom_with_the_most_spin_Å": 2.34, "neighbours": "4 Si at 2.34 to 2.37 Å", "spin_on_each_atom": {"HSE06": 0.003, "DD-PBE0": 0.004, "r²SCAN": 0.003, "PBEsol": 0.005, "PBEsol on the mesh": 0.005}, "spin_in_its_sphere_in_HSE06": {"s": -0.001, "p": -0.001, "d": 0.001}, "isotropic_a_MHz": {"HSE06": 4.56, "DD-PBE0": 3.84, "r²SCAN": 4.62, "PBEsol": 3.04, "PBEsol on the mesh": 1.81}, "axial_b_MHz": {"HSE06": 0.3, "DD-PBE0": 0.27, "r²SCAN": 0.34, "PBEsol": 0.22, "PBEsol on the mesh": 0.19}, "principal_values_in_HSE06_MHz": [5.17, 4.46, 4.06], "axis_of_b_in_HSE06": "0.70 -0.44 -0.56"}, {"nucleus": "²⁹Si", "count": 6, "caution": "Some of these results are doubtful; see the notes after them.", "place_Å": "-4.74 0.68 -0.68", "from_the_nearest_atom_with_the_most_spin_Å": 3.84, "neighbours": "4 Si at 2.36 Å", "spin_on_each_atom": {"HSE06": 0.002, "DD-PBE0": 0.002, "r²SCAN": 0.003, "PBEsol": 0.003, "PBEsol on the mesh": 0.002}, "isotropic_a_MHz": {"HSE06": -4.36, "DD-PBE0": -4.88, "r²SCAN": -5.59, "PBEsol": -6.07, "PBEsol on the mesh": -2.91}, "axial_b_MHz": {"HSE06": -0.13, "DD-PBE0": -0.12, "r²SCAN": -0.17, "PBEsol": -0.1, "PBEsol on the mesh": -0.11}, "principal_values_in_HSE06_MHz": [-4.63, -4.27, -4.2], "axis_of_b_in_HSE06": "0.88 0.34 -0.34", "notes_on_the_results": {"caution": ["Between the one k-point and the mesh, PBEsol differs by over a third in this shell's largest hyperfine coupling, so every method is rough there."]}}], "agreement_between_methods": {"about": "Each is against HSE06. The overlap is 1 − Σ|s − s′|/Σ(|s| + |s′|) over all atoms, and is 1 where their spins are the same. The counts and the mean are over the shells above that have a principal value of 5 MHz or more in HSE06, and the mean is of the changes' sizes, in the principal value whose axis lies nearest to that of HSE06's largest.", "DD-PBE0": {"overlap_of_the_atoms'_spins": 0.93, "shells_with_the_same_sign_of_a": "7 of 7", "same_strongest_shell": true, "mean_change_in_the_largest_principal_value_percent": 15}, "r²SCAN": {"overlap_of_the_atoms'_spins": 0.93, "shells_with_the_same_sign_of_a": "7 of 7", "same_strongest_shell": true, "mean_change_in_the_largest_principal_value_percent": 13}, "PBEsol": {"overlap_of_the_atoms'_spins": 0.81, "shells_with_the_same_sign_of_a": "7 of 7", "same_strongest_shell": true, "mean_change_in_the_largest_principal_value_percent": 37}}, "host_crystal": {"space_group": "Fd-3m", "primitive_cell_Å": ["0.0000 2.7221 -2.7221", "-2.7221 -2.7221 0.0000", "0.0000 2.7221 2.7221"], "supercell_matrix": [[-3, -6, -3], [-3, 0, 3], [-3, 0, -3]], "nearest_image_Å": 16.3}, "run_times": ["a rough start in PBEsol or PBEsol+U, an HSE06 relaxation, and the couplings in HSE06 and then in the three other methods, and in PBEsol on a mesh, in VASP (215 atoms): 5,211 s on 32 vCPUs (AMD EPYC)."]}